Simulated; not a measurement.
{"formula": "Fe2Pt3Au", "space_group": "P4/mmm", "property": "Mössbauer parameters", "of": {"nucleus": "197Au"}, "method": {"name": "r²SCAN", "program": "dft", "known_error": "Those of linear gold(I) were 11 to 38% too small, and those of square-planar gold(III) up to 1.9 mm/s off, most of all where the measured one is near zero. These runs use the DFT code's usual PAW data, as the ground state did."}, "notes": ["The hyperfine field rests on the calculated magnetic order, leaves out its orbital and dipolar parts, which can be as large, and isn't given as a value. It has hardly been tested at this nucleus, and may be several times off.", "Spin–orbit coupling is left out, which can move the gradients at and beside Pt and Au. In our tests it moved some heavy elements' by next to nothing, and Bi's in Bi₂Se₃ by over half.", "The gradients are those of the magnetic state, whose order, uneven filling of the orbitals or slight distortion can give a site a gradient or an asymmetry that the structure's symmetry forbids.", "The remaining notes are on the crystal's structure and ground state.", "r²SCAN puts the magnetic metals Cr, Fe and Co too low in energy beside many of their compounds, so one that has been made can seem unstable, most of all where that element is among its competing phases.", "r²SCAN can give a metal moments that are too large, or that the real one lacks, and can choose the wrong order."], "caution": "The crystal's structure or ground state is in some doubt; see the notes after the results.", "values": {"sites": {"Au": {"isomer_shift_mm_per_s": null, "quadrupole_splitting_mm_per_s": 0.2, "Vzz_1e21_V_per_m2": 1.91, "asymmetry": 0, "Vzz_axis": "along c", "contact_hyperfine_field_T": null}}}, "structure": {"cell": {"a": 2.77, "c": 11.553}, "sites": [["Fe", "2g", 0, 0, 0.1595], ["Pt", "1c", 0.5, 0.5, 0], ["Pt", "2h", 0.5, 0.5, 0.3117], ["Au", "1b", 0, 0, 0.5]], "relaxed_in": "r²SCAN", "starting_structure": "a calculated one from the Alexandria database"}, "ground_state": {"method": "r²SCAN", "program": "dft", "energy_above_hull_meV_per_atom": 31, "magnetic_order": "ferromagnetic", "kind_of_order_is_decided_in_this_method": false}, "notes_on_the_results": {"notes": ["The parameters are for atoms at rest. Velocities are for the γ ray of 77.3 keV. The splitting has the sign of eQVzz, for the ground level's tabulated quadrupole moment Q of +547 mb (Stone, IAEA, INDC(NDS)-0833, 2021).", "At Au the isomer shift comes out as −0.17 mm/s.", "At Au, a coarser mesh of k-points changes the quadrupole splitting by 0.01 mm/s.", "At Au the calculation gives a contact hyperfine field of −78.8 T, counted as positive along the crystal's net spin moment.", "By Löwdin's projections in the DFT code, Au's d orbitals hold 9.72 electrons, and dxy + dx²−y² − (dxz + dyz)/2 − dz² is 0.00, with z along the axis of Vzz. These counts move charge from anions to cations, so they compare only between sites with like neighbours, and to about 0.03 electron. A positive imbalance makes Vzz more positive, but uneven p orbitals, which aren't counted, often outweigh it.", "The isomer shift is against a source in Pt, from the density at the nucleus by a straight line that is fitted to the measured shifts of 12 sites. It misses those by nearly a fifth of their range, so the shift isn't given as a value.", "The remaining notes are on the crystal's structure and ground state.", "The magnetic order is undecided, since the lowest states are too close to rank with confidence."]}, "run_times": {"this_property": ["r²SCAN single point with electric field gradients (6 atoms, 4,410 k-points, spin-polarised): 72 s on 16 vCPUs (Intel Xeon).", "r²SCAN single point with electric field gradients on a coarser k-mesh as a check (6 atoms, 2,048 k-points, spin-polarised): 86 s on 4 vCPUs (Intel Xeon).", "r²SCAN single point (6 atoms, 1,568 k-points, spin-polarised): 93 s on 4 vCPUs (AMD EPYC).", "Together these used 31 vCPU-minutes."]}}